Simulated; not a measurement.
{"formula": "C24H30Cl2N6Pd", "space_group": "P-1", "property": "refractive index and optical absorption", "method": {"name": "r²SCAN+rVV10 by independent particles, moved to HSE06's gap, without excitons, local fields, phonons or spin–orbit coupling", "program": "dft", "known_error": "In our tests on three crystals of molecules or rare-gas atoms the refractive index was 6 to 9% too high, partly because their relaxed cells are denser than the measured ones."}, "notes": ["If this gap lies between the filled and the empty d levels of Pd, excitations within that shell can absorb light far below it.", "The onsets rest on HSE06's gap, which is too narrow in such crystals, and leave out excitons, which lower a real edge and so take back much of that error, or reverse it. In our two tests, that gap lay 0.3 and 0.4 eV above the measured edge of absorption.", "Coordinates of k are in the reciprocal axes of the conventional cell.", "The remaining notes are on the crystal's structure and ground state.", "In a crystal of molecules, the gap in r²SCAN+rVV10 was typically 35 to 45% narrower than by G₀W₀ in our tests."], "caution": "Some of these results are doubtful; see the notes after them.", "values": {"refractive_index_at_long_wavelengths": 1.73, "electronic_permittivity": 2.98, "refractive_index_at_589_nm": 1.76, "refractive_index_at_589_nm_by_polarisation": {"at 39° from a": 1.69, "at 22° from b": 1.75, "at 44° from c": 1.83}, "birefringence_at_long_wavelengths": 0.132, "birefringence_at_589_nm": 0.143, "abbe_number": 32, "onset_of_direct_absorption_at_1_per_μm_eV": 4.87, "onset_above_band_gap_eV": 0.44, "onset_of_direct_absorption_at_10_per_μm_eV": 5.23, "direct_absorption_at_589_nm_per_μm": 0, "efficiency_of_an_ideal_solar_cell_0.5_μm_thick_by_direct_absorption_percent": 0.0}, "structure": {"cell": {"a": 7.148, "b": 8.291, "c": 10.645, "alpha": 81.33, "beta": 76.77, "gamma": 88.98}, "sites": [["N", "2i", 0.2251, 0.7247, 0.1105], ["N", "2i", 0.373, 0.268, 0.5253], ["N", "2i", 0.4028, 0.8568, 0.9365], ["H", "2i", 0.0411, 0.5287, 0.8674], ["H", "2i", -0.0284, 0.5397, 0.4042], ["H", "2i", 0.0086, 0.2154, 0.7545], ["H", "2i", 0.1187, 0.3332, 0.9288], ["H", "2i", 0.1625, 0.0881, 0.5959], ["H", "2i", 0.1562, 0.4443, 0.3025], ["H", "2i", 0.2276, 0.4272, 0.7685], ["H", "2i", 0.2094, 0.619, 0.3677], ["H", "2i", 0.2383, 0.9498, 0.4011], ["H", "2i", 0.3057, 0.6983, 0.7639], ["H", "2i", 0.3372, 0.2778, 0.0655], ["H", "2i", 0.3541, 0.0549, 0.8065], ["H", "2i", 0.405, 0.5681, 0.5653], ["H", "2i", 0.4056, 0.9612, 0.1742], ["H", "2i", 0.4336, 0.5481, 0.1585], ["Pd", "1a", 0, 0, 0], ["C", "2i", 0.0524, 0.6718, 0.2138], ["C", "2i", 0.0925, 0.4101, 0.8421], ["C", "2i", 0.103, 0.5623, 0.3281], ["C", "2i", 0.2242, 0.8519, 0.0147], ["C", "2i", 0.2786, 0.1351, 0.5137], ["C", "2i", 0.3223, 0.0559, 0.4049], ["C", "2i", 0.402, 0.6511, 0.0926], ["C", "2i", 0.4268, 0.7473, 0.6872], ["C", "2i", 0.4707, 0.9702, 0.8165], ["C", "2i", 0.4735, 0.1151, 0.3014], ["C", "2i", 0.4818, 0.676, 0.5748], ["C", "2i", 0.4855, 0.2655, 0.0171], ["Cl", "2i", 0.0306, 0.1093, 0.1835]], "relaxed_in": "r²SCAN+rVV10", "starting_structure": "a measured one from the Crystallography Open Database"}, "ground_state": {"method": "r²SCAN+rVV10", "program": "dft", "energy_above_hull_meV_per_atom": 188, "magnetic_order": "none"}, "notes_on_the_results": {"notes": ["Every transition is moved up by 1.15 eV, which makes the least direct gap 4.48 eV, as in HSE06. The band gap in HSE06 is 4.43 eV, and without phonons nothing is absorbed between the two.", "The transition across r²SCAN+rVV10's least direct gap, at the zone-boundary point k = (0.5, −0.5, 0), is forbidden or nearly so: its Kane energy 2|p|²/m is under 0.01 eV. The first transition at that point whose mean Kane energy is 1 eV or more lies 1.71 eV higher.", "Direct absorption that is under 1 per μm, but can still matter in a thick piece, begins at the least direct gap of 4.48 eV.", "Some polarisation reaches 1 per μm at 4.53 eV, but from 4.69 to 4.85 eV none does, and only at 4.97 eV do they all. The first polarisation lies at 40° from b and the last at 51° from b, 90° apart. In between, the strongest absorption falls back to 0.05 per μm, at 4.81 eV.", "Up to 11 eV, the mean ε₂, smoothed by 0.1 eV, has peaks of 0.71 at 5.3 eV, 3.8 at 6.2 eV, 5.3 at 6.8 eV and 1.4 at 8.6 eV.", "Spin–orbit coupling, which is left out, narrows the band gap by 0.06 eV, and may move the onsets by as much.", "A weaker band lies below the main absorption, and the onset at 1 per μm may be either's.", "The remaining notes are on the crystal's structure and ground state.", "The crystal's relaxation moved far from the starting structure."]}, "run_times": {"this_property": ["HSE06 single point with band energies (63 atoms, 12 k-points, bands at 6 k-points): 45 s on 32 vCPUs (Intel Xeon).", "r²SCAN+rVV10 single point with independent-particle optics (63 atoms, 32 k-points, 8-point k-mesh for the optics, 248 bands, k·p interpolation between the k-points): 31 s on 16 vCPUs (AMD EPYC).", "r²SCAN+rVV10 single point with independent-particle optics (63 atoms, 32 k-points, 1 k-point for the optics, 93 empty bands): 54 s on 16 vCPUs (Intel Xeon).", "Together these used 47 vCPU-minutes."]}}